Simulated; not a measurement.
{"formula": "Sr4SnTe5", "space_group": "I4/mmm", "property": "dielectric response", "method": {"name": "r²SCAN perturbation theory for the field, and r²SCAN+rVV10 finite displacements for the vibrations, at 0 K", "program": "dft", "known_error": "In our tests against measurements, in r²SCAN, electronic permittivities of main-group and closed-shell compounds were typically 4% too high (65 crystals)."}, "notes": ["In our tests on crystals that have gaps under 1.5 eV and no Pb or Bi, the electronic permittivity was up to 40% off.", "The indices and the reflectance, at normal incidence, hold well below the gap and above the vibrations, and the polarisability is by Clausius and Mossotti's relation. A single permittivity is a mean over directions, and the single index and the reflectance follow from the mean electronic permittivity. The principal indices are listed lowest first, and the birefringence is their spread.", "Tensors have x along a and y in the plane of a and b, and a Born tensor is that of the atom at its site's listed position, with a row for each direction of the field. An element's sites are numbered in the structure's order.", "The listed frequencies are harmonic, at Γ and transverse, with each degenerate set given once, and a negative one is imaginary. Stability away from Γ wasn't calculated.", "The values leave out spin–orbit coupling.", "The remaining notes are on the crystal's structure and ground state.", "Without spin–orbit coupling, a narrow gap in r²SCAN+rVV10 of a compound of Sb, Te, Hg or Tl can be too wide as well as too narrow.", "With spin–orbit coupling a gap in r²SCAN+rVV10 is usually too narrow, so it needn't be nearer the real one than the gap without."], "caution": "Some of these results are doubtful; see the notes after them.", "values": {"static_permittivity": null, "electronic_permittivity": 9.21, "ionic_permittivity": null, "refractive_index": 3.03, "principal_refractive_indices": [2.582, 3.238, 3.238], "birefringence": 0.656, "reflectance_below_the_gap": 0.254, "electronic_polarisability_Å3_per_formula_unit": 63.1, "static_permittivity_tensor": null, "electronic_permittivity_tensor": [[10.5, 0, 0], [0, 10.5, 0], [0, 0, 6.67]], "born_charges_e": [{"site": "Sr1", "mean": 2.53, "tensor": [[2.38, 0, 0], [0, 2.38, 0], [0, 0, 2.83]]}, {"site": "Sr2", "mean": 2.12, "tensor": [[2.15, 0, 0], [0, 2.15, 0], [0, 0, 2.06]]}, {"site": "Sn", "mean": 5.56, "tensor": [[6.56, 0, 0], [0, 6.56, 0], [0, 0, 3.58]]}, {"site": "Te1", "mean": -4.85, "tensor": [[-6.47, 0, 0], [0, -6.47, 0], [0, 0, -1.62]]}, {"site": "Te2", "mean": -2.52, "tensor": [[-2.23, 0, 0], [0, -2.23, 0], [0, 0, -3.1]]}, {"site": "Te3", "mean": -2.49, "tensor": [[-2.34, 0, 0], [0, -2.34, 0], [0, 0, -2.78]]}], "infrared_active_frequencies_cm-1": [-68, 29, 41, 64, 81, 89, 127, 130, 132, 144], "permittivity_that_each_adds": null, "other_optical_frequencies_cm-1": [30, 47, 81, 85, 123, 131, 133, 139], "highest_polar_longitudinal_frequency_cm-1": 164}, "structure": {"cell": {"a": 4.669, "c": 33.121}, "sites": [["Sr", "4e", 0, 0, 0.1994], ["Sr", "4e", 0, 0, 0.4011], ["Sn", "2a", 0, 0, 0], ["Te", "2b", 0, 0, 0.5], ["Te", "4e", 0, 0, 0.0978], ["Te", "4e", 0, 0, 0.3002]], "relaxed_in": "r²SCAN+rVV10", "starting_structure": "a calculated one from the Alexandria database"}, "ground_state": {"method": "r²SCAN+rVV10", "program": "dft", "energy_above_hull_meV_per_atom": 20, "magnetic_order": "none"}, "notes_on_the_results": {"notes": ["The least direct gap is only 1.01 eV in r²SCAN+rVV10, whose gaps are usually too narrow, so the electronic permittivity and the figures that grow with it may be too large. In our tests r²SCAN's ε∞ was 7% above measurement in GaAs, but 29% in Cu₂O, whose band edge has d states.", "The static permittivity is too unsure to count as a result. A vibration at Γ is imaginary, at 68i cm⁻¹, so in r²SCAN+rVV10 the crystal would distort, unless zero-point motion or heat holds it. The ions' response holds only at a minimum. Moving the atoms along the vibration at 68i cm⁻¹ would lower the space group to Imm2 or Fmm2, or further, depending on how its components are combined. From the electrons and the real vibrations alone, the static permittivity would be 13.8 in the plane of a and b and 18.0 along c, with a mean of 15.2. That leaves out a polar vibration that came out imaginary or at zero, so a real crystal's value may be far higher for a field along that vibration's dipole.", "The lowest optical vibration's kinetic energy is 52% Sn and 47% Te, and the highest one's 47% Sr and 45% Te.", "By site, the lowest vibration's kinetic energy is 52% Sn and 47% Te1.", "The structure's symmetry forbids piezoelectricity."]}, "run_times": {"this_property": ["r²SCAN+rVV10 finite-difference Γ-point phonons with their ground state (10 atoms, 81 k-points): 2.9 min on 16 vCPUs (Intel Xeon).", "r²SCAN DFPT permittivity and Born charges with their ground state (10 atoms, 81 k-points, 169-point k-mesh for the density and further k-points of its own for the field's response): 57 s on 16 vCPUs (AMD EPYC).", "Together these used 61 vCPU-minutes."]}}